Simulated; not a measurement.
{"formula": "TiCoNiIn", "space_group": "F-43m", "property": "optical response and colour of a metal", "method": {"name": "r²SCAN", "program": "dft", "known_error": "In our tests on 21 metals, its reflectance near 633 nm missed the measured one by 4 percentage points in the median, but by 19 to 28 in copper, TiN and AuAl₂, and in an earlier test by 38 in VN."}, "notes": ["The spectrum is that of independent particles, without local fields or spin–orbit coupling. The free electrons' damping isn't calculated, but taken as 0.1 eV. The transitions between bands are smeared by 0.1 eV, and their lifetimes, which would smooth peaks and dips, are left out.", "A reflectance is a flat surface's at normal incidence, and the colour is that of its mirror reflection in daylight. They and ε are means over polarisations. The film is free-standing and has that mean ε, and the sunlight is AM1.5G. The sphere is far smaller than the wavelength, and a value for a range is a mean over photon energy. The dip is the lowest clear local minimum from 390 to 750 nm, and its place is only rough.", "These are the figures of the magnetic order that is given, and can change much with that order. The plasma energy and colour can be far off if the moments are false.", "The lowest plasmon is taken as the first energy at which ε₁ rises through zero with an ε₂ under 2, or under 5 if that zero is sharp. The strongest peak of energy loss can lie far higher. Over 8 eV ε₁ often grazes zero, so the plasmon can be many eV wide, and another zero could have counted. Its energy hasn't been tested against measurement.", "The remaining notes are on the crystal's structure and ground state.", "r²SCAN puts the magnetic metals Cr, Fe and Co too low in energy beside many of their compounds, so one that has been made can seem unstable, most of all where that element is among its competing phases.", "r²SCAN can give a metal moments that are too large, or that the real one lacks, and can choose the wrong order."], "values": {"unscreened_plasma_energy_of_free_electrons_eV": 3.0, "lowest_plasmon_eV": 14.18, "interband_onset_eV": null, "reflectance_percent": {"450 nm": 51, "550 nm": 39, "633 nm": 54, "650 nm": 55}, "permittivity_at_633_nm": {"ε1": 3.4, "ε2": 24}, "dip_in_reflectance": {"wavelength_nm": 550, "reflectance_percent": 39}, "interband_ε2": {"0.5 eV": 11, "0.75 eV": 11, "1 eV": 17, "1.25 eV": 20, "1.5 eV": 25, "2 eV": 22, "3 eV": 22, "5 eV": 8.8}, "colour_CIELAB": {"L*": 73, "a*": 11, "b*": -7, "C*": 13}, "sunlight_absorbed_by_an_opaque_piece_percent": 49, "daylight_through_a_10_nm_film_percent": 28, "absorption_of_a_small_sphere_in_water_um2_per_um3": {"400 to 700 nm": 9.9, "700 to 1350 nm": 3.0}, "mean_interband_ε2_from_800_to_2500_nm": 17}, "structure": {"cell": {"a": 6.091}, "sites": [["Ti", "4a", 0, 0, 0], ["Co", "4c", 0.25, 0.25, 0.25], ["Ni", "4d", 0.75, 0.75, 0.75], ["In", "4b", 0.5, 0.5, 0.5]], "relaxed_in": "r²SCAN", "starting_structure": "a calculated one from the Open Quantum Materials Database"}, "ground_state": {"method": "r²SCAN", "program": "dft", "energy_above_hull_meV_per_atom": 10, "magnetic_order": "ferromagnetic"}, "notes_on_the_results": {"notes": ["The mean ε₁ first rises through zero at 0.53 eV, but with an ε₂ of 16 that is too damped to count as a plasmon. The lowest zero that is sharp, or has little loss, is the plasmon at 14.18 eV.", "Up to 8 eV, the mean ε₂ of the transitions between bands has local peaks of 31 at 1.7 eV, 24 at 2.9 eV and 7.5 at 6.2 eV. It is already over 1 at 0.3 eV, the lowest energy that is looked at, so no onset is given. A clear window, in which it stays under 1 just above the plasmon, is looked for only where the plasmon lies under 5 eV.", "Between 0.5 and 5 eV, a small sphere of it in water absorbs with its most prominent peak at 2.16 eV, where its cross-section for each volume is 14 μm² per μm³ and ε is 2.9 + 14i. By 5 eV that cross-section has risen further, to 59. The sphere's plasmon needs ε₁ near −3.5 and a small ε₂."]}, "run_times": {"this_property": ["r²SCAN single point with independent-particle optics (4 atoms, 16×16×16 k-mesh, 66 bands, k·p interpolation between the k-points, spin-polarised): 1.8 min on 4 vCPUs (AMD EPYC)."]}}